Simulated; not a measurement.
{"material": "amorphous Ga₀.₆Zr₀.₄O₁.₇ on GaN", "family": "amorphous insulators on GaN and silicon carbide", "design": {"channel": "GaN", "host": "Ga", "guest": "Zr", "share": 0.4, "nitrogen": 0}, "what": "one periodic stack of amorphous Ga₀.₆Zr₀.₄O₁.₇ and GaN(0001), with two interfaces", "formula": "Ga146Zr17H18N120O82", "method": "Quenched from the melt with the learned potential PET-MAD, and partly relaxed in r²SCAN with the channel's inner planes held. The barriers use this stack's line-up, HSE06 edges for the channel, and dielectric-dependent PBE0 edges for the vibrating glass. The channel is two mirrored halves, whose backs are capped with hydrogen and face each other across a gap.", "check_against_measurements": {"summary": "Barriers for holes were compared with 18 photoemission values from three groups, mostly of simple oxides on GaN. A change of insulator within one group's values was 0.63 eV off, against 1.03 eV for predicting no change, but among the metal oxides alone it was hardly better than predicting no change. Barriers for electrons failed the same check (1.6 eV off, no better than no change), and oxynitrides, the interface's own dipole and the other properties are unchecked.", "properties": {"barrier for holes": {"bar": "missed, with an error in a change of 0.63 eV, where 0.5 was allowed and predicting no change gives 1.03", "least_change_taken_as_resolved": "0.65 eV"}}, "failed": {"barrier for electrons": "an error in a change of 1.63 eV, against a bar of 0.50 and 1.60 for predicting no change"}}, "known_limit": "Against 12 measured cases on GaN and SiC, ten of this method's conduction edges were within about 0.8 eV, as often high as low. MgO's was about 3 eV too low, and that of an oxide of Al and Ti 1.5 eV too high. So a change in the barrier for electrons between insulators was no better than predicting none.", "caveats": ["By our own rule, a cell is partly crystallised if its cations' strongest Bragg peak is over half a perfect crystal's. Glassy ones have 0.15 to 0.4 of it, and some lie between.", "The hybrid's gaps of these glasses can miss those of real films by about 2 eV either way. Silica's is 9.9 eV against a measured 8.9 (Afanas'ev and Stesmans, 2000), and MgO's barriers on GaN are 2.3 eV for holes and 0.1 for electrons, against a measured 1.2 and 2.8 (Supardan and colleagues, 2019)."], "against_photoemission": "This very pair wasn't compared. In the check's Ga₂O₃ on GaN, the insulator's conduction edge over the channel's valence edge is 0.38 eV below one group's measured value, and the barrier for holes is within 0.1 eV of one group's measured value. This design may miss by another amount.", "quench_ps": 13.8, "partly_crystallised": false, "strongest_bragg_peak_of_the_cations": 0.317, "barriers_ev": {"electrons": 1.253, "holes": 0.881}, "r2scan_gap_at_one_k_point_ev": 1.999, "largest_force_left_ev_angstrom": 0.054, "structure_from_learned_potential": {"lattice_angstrom": [[9.567, 5.524, 0.0], [-9.567, 5.524, 0.0], [0.0, 0.0, 46.28]], "sites_fractional": [["Ga", 0.0003, 0.5032, 0.6069], ["Ga", 0.1631, 0.8342, 0.6057], ["Ga", 0.0042, 0.0083, 0.6049], ["Ga", 0.168, 0.342, 0.6056], ["Ga", 0.3323, 0.6713, 0.6048], ["Ga", 0.3329, 0.174, 0.6072], ["Ga", 0.5004, 0.5031, 0.604], ["Ga", 0.6708, 0.8392, 0.6064], ["Ga", 0.4989, 0.0044, 0.6062], ["Ga", 0.6696, 0.3405, 0.6085], ["Ga", 0.8367, 0.6723, 0.6029], ["Ga", 0.8294, 0.1654, 0.6073], ["N", 0.163, 0.6685, 0.5914], ["N", 0.3307, 0.0044, 0.5934], ["N", 0.1701, 0.176, 0.5919], ["N", 0.335, 0.5056, 0.5917], ["N", 0.5031, 0.8386, 0.5929], ["N", 0.5028, 0.3353, 0.5927], ["N", 0.6676, 0.6715, 0.5915], ["N", 0.8347, 0.0036, 0.5919], ["N", 0.6656, 0.1725, 0.5934], ["N", 0.8343, 0.5018, 0.5926], ["N", 0.0024, 0.8407, 0.5913], ["N", 0.9964, 0.3341, 0.5932], ["Ga", 0.1655, 0.6665, 0.5498], ["Ga", 0.3329, 0.0008, 0.5507], ["Ga", 0.1676, 0.1681, 0.55], ["Ga", 0.3333, 0.5004, 0.5497], ["Ga", 0.5009, 0.8342, 0.5504], ["Ga", 0.5008, 0.3329, 0.5504], ["Ga", 0.6666, 0.6677, 0.5497], ["Ga", 0.8334, 0.0005, 0.5501], ["Ga", 0.6669, 0.1679, 0.5508], ["Ga", 0.8332, 0.499, 0.5502], ["Ga", 0.0009, 0.8348, 0.5495], ["Ga", 0.9991, 0.333, 0.5506], ["N", 0.0, 0.5, 0.5363], ["N", 0.1667, 0.8333, 0.5363], ["N", 0.0, 0.0, 0.5363], ["N", 0.1667, 0.3333, 0.5363], ["N", 0.3333, 0.6667, 0.5363], ["N", 0.3333, 0.1667, 0.5363], ["N", 0.5, 0.5, 0.5363], ["N", 0.6667, 0.8333, 0.5363], ["N", 0.5, 0.0, 0.5363], ["N", 0.6667, 0.3333, 0.5363], ["N", 0.8333, 0.6667, 0.5363], ["N", 0.8333, 0.1667, 0.5363], ["Ga", 0.0, 0.5, 0.494], ["Ga", 0.1667, 0.8333, 0.494], ["Ga", 0.0, 0.0, 0.494], ["Ga", 0.1667, 0.3333, 0.494], ["Ga", 0.3333, 0.6667, 0.494], ["Ga", 0.3333, 0.1667, 0.494], ["Ga", 0.5, 0.5, 0.494], ["Ga", 0.6667, 0.8333, 0.494], ["Ga", 0.5, 0.0, 0.494], ["Ga", 0.6667, 0.3333, 0.494], ["Ga", 0.8333, 0.6667, 0.494], ["Ga", 0.8333, 0.1667, 0.494], ["N", 0.1667, 0.6667, 0.4802], ["N", 0.3333, 1.0, 0.4802], ["N", 0.1667, 0.1667, 0.4802], ["N", 0.3333, 0.5, 0.4802], ["N", 0.5, 0.8333, 0.4802], ["N", 0.5, 0.3333, 0.4802], ["N", 0.6667, 0.6667, 0.4802], ["N", 0.8333, 1.0, 0.4802], ["N", 0.6667, 0.1667, 0.4802], ["N", 0.8333, 0.5, 0.4802], ["N", 0.0, 0.8333, 0.4802], ["N", 1.0, 0.3333, 0.4802], ["Ga", 0.1667, 0.6667, 0.4379], ["Ga", 0.3333, 1.0, 0.4379], ["Ga", 0.1667, 0.1667, 0.4379], ["Ga", 0.3333, 0.5, 0.4379], ["Ga", 0.5, 0.8333, 0.4379], ["Ga", 0.5, 0.3333, 0.4379], ["Ga", 0.6667, 0.6667, 0.4379], ["Ga", 0.8333, 1.0, 0.4379], ["Ga", 0.6667, 0.1667, 0.4379], ["Ga", 0.8333, 0.5, 0.4379], ["Ga", 0.0, 0.8333, 0.4379], ["Ga", 1.0, 0.3333, 0.4379], ["N", 0.0, 0.5, 0.4241], ["N", 0.1667, 0.8333, 0.4241], ["N", 0.0, 0.0, 0.4241], ["N", 0.1667, 0.3333, 0.4241], ["N", 0.3333, 0.6667, 0.4241], ["N", 0.3333, 0.1667, 0.4241], ["N", 0.5, 0.5, 0.4241], ["N", 0.6667, 0.8333, 0.4241], ["N", 0.5, 0.0, 0.4241], ["N", 0.6667, 0.3333, 0.4241], ["N", 0.8333, 0.6667, 0.4241], ["N", 0.8333, 0.1667, 0.4241], ["Ga", 0.0, 0.5, 0.3818], ["Ga", 0.1667, 0.8333, 0.3818], ["Ga", 0.0, 0.0, 0.3818], ["Ga", 0.1667, 0.3333, 0.3818], ["Ga", 0.3333, 0.6667, 0.3818], ["Ga", 0.3333, 0.1667, 0.3818], ["Ga", 0.5, 0.5, 0.3818], ["Ga", 0.6667, 0.8333, 0.3818], ["Ga", 0.5, 0.0, 0.3818], ["Ga", 0.6667, 0.3333, 0.3818], ["Ga", 0.8333, 0.6667, 0.3818], ["Ga", 0.8333, 0.1667, 0.3818], ["N", 0.1667, 0.6667, 0.368], ["N", 0.3333, 1.0, 0.368], ["N", 0.1667, 0.1667, 0.368], ["N", 0.3333, 0.5, 0.368], ["N", 0.5, 0.8333, 0.368], ["N", 0.5, 0.3333, 0.368], ["N", 0.6667, 0.6667, 0.368], ["N", 0.8333, 1.0, 0.368], ["N", 0.6667, 0.1667, 0.368], ["N", 0.8333, 0.5, 0.368], ["N", 0.0, 0.8333, 0.368], ["N", 1.0, 0.3333, 0.368], ["H", 0.3333, 1.0, 0.3459], ["H", 0.1667, 0.1667, 0.3459], ["H", 0.3333, 0.5, 0.3459], ["H", 0.5, 0.8333, 0.3459], ["H", 0.6667, 0.6667, 0.3459], ["H", 0.6667, 0.1667, 0.3459], ["H", 0.8333, 0.5, 0.3459], ["H", 0.0, 0.8333, 0.3459], ["H", 1.0, 0.3333, 0.3459], ["Ga", 0.9969, 0.498, 0.0001], ["Ga", 0.1644, 0.83, 0.0], ["Ga", 0.9968, 0.9926, 0.9997], ["Ga", 0.1677, 0.3361, 0.9995], ["Ga", 0.333, 0.6646, 0.9999], ["Ga", 0.3285, 0.1668, 0.9986], ["Ga", 0.502, 0.5035, 0.001], ["Ga", 0.6698, 0.836, 0.0003], ["Ga", 0.4966, 0.9972, 0.0001], ["Ga", 0.6614, 0.3276, 0.001], ["Ga", 0.8293, 0.6617, 0.0004], ["Ga", 0.8359, 0.1665, 0.0009], ["N", 0.1669, 0.6648, 0.0136], ["N", 0.33, 0.001, 0.0133], ["N", 0.163, 0.165, 0.0126], ["N", 0.334, 0.5012, 0.0143], ["N", 0.4992, 0.8322, 0.0132], ["N", 0.4951, 0.3318, 0.0134], ["N", 0.6677, 0.6686, 0.0147], ["N", 0.8352, 0.9994, 0.0149], ["N", 0.6648, 0.1622, 0.0138], ["N", 0.8276, 0.4953, 0.0145], ["N", 0.9979, 0.8272, 0.0141], ["N", 0.0022, 0.3346, 0.014], ["Ga", 0.1667, 0.6663, 0.0558], ["Ga", 0.3327, 0.0004, 0.0557], ["Ga", 0.1662, 0.1665, 0.0554], ["Ga", 0.3333, 0.5003, 0.0562], ["Ga", 0.5001, 0.8332, 0.0558], ["Ga", 0.4991, 0.333, 0.0559], ["Ga", 0.6673, 0.6673, 0.0564], ["Ga", 0.8338, 0.9998, 0.0563], ["Ga", 0.6667, 0.1659, 0.0561], ["Ga", 0.8327, 0.4997, 0.0562], ["Ga", 0.9997, 0.8325, 0.0561], ["Ga", 0.0007, 0.3337, 0.056], ["N", 0.0, 0.5, 0.0699], ["N", 0.1667, 0.8333, 0.0699], ["N", 0.0, 0.0, 0.0699], ["N", 0.1667, 0.3333, 0.0699], ["N", 0.3333, 0.6667, 0.0699], ["N", 0.3333, 0.1667, 0.0699], ["N", 0.5, 0.5, 0.0699], ["N", 0.6667, 0.8333, 0.0699], ["N", 0.5, 0.0, 0.0699], ["N", 0.6667, 0.3333, 0.0699], ["N", 0.8333, 0.6667, 0.0699], ["N", 0.8333, 0.1667, 0.0699], ["Ga", 0.0, 0.5, 0.1122], ["Ga", 0.1667, 0.8333, 0.1122], ["Ga", 0.0, 0.0, 0.1122], ["Ga", 0.1667, 0.3333, 0.1122], ["Ga", 0.3333, 0.6667, 0.1122], ["Ga", 0.3333, 0.1667, 0.1122], ["Ga", 0.5, 0.5, 0.1122], ["Ga", 0.6667, 0.8333, 0.1122], ["Ga", 0.5, 0.0, 0.1122], ["Ga", 0.6667, 0.3333, 0.1122], ["Ga", 0.8333, 0.6667, 0.1122], ["Ga", 0.8333, 0.1667, 0.1122], ["N", 0.1667, 0.6667, 0.1261], ["N", 0.3333, 1.0, 0.1261], ["N", 0.1667, 0.1667, 0.1261], ["N", 0.3333, 0.5, 0.1261], ["N", 0.5, 0.8333, 0.1261], ["N", 0.5, 0.3333, 0.1261], ["N", 0.6667, 0.6667, 0.1261], ["N", 0.8333, 1.0, 0.1261], ["N", 0.6667, 0.1667, 0.1261], ["N", 0.8333, 0.5, 0.1261], ["N", 0.0, 0.8333, 0.1261], ["N", 1.0, 0.3333, 0.1261], ["Ga", 0.1667, 0.6667, 0.1684], ["Ga", 0.3333, 1.0, 0.1684], ["Ga", 0.1667, 0.1667, 0.1684], ["Ga", 0.3333, 0.5, 0.1684], ["Ga", 0.5, 0.8333, 0.1684], ["Ga", 0.5, 0.3333, 0.1684], ["Ga", 0.6667, 0.6667, 0.1684], ["Ga", 0.8333, 1.0, 0.1684], ["Ga", 0.6667, 0.1667, 0.1684], ["Ga", 0.8333, 0.5, 0.1684], ["Ga", 0.0, 0.8333, 0.1684], ["Ga", 1.0, 0.3333, 0.1684], ["N", 0.0, 0.5, 0.1822], ["N", 0.1667, 0.8333, 0.1822], ["N", 0.0, 0.0, 0.1822], ["N", 0.1667, 0.3333, 0.1822], ["N", 0.3333, 0.6667, 0.1822], ["N", 0.3333, 0.1667, 0.1822], ["N", 0.5, 0.5, 0.1822], ["N", 0.6667, 0.8333, 0.1822], ["N", 0.5, 0.0, 0.1822], ["N", 0.6667, 0.3333, 0.1822], ["N", 0.8333, 0.6667, 0.1822], ["N", 0.8333, 0.1667, 0.1822], ["Ga", 0.0, 0.5, 0.2245], ["Ga", 0.1667, 0.8333, 0.2245], ["Ga", 0.0, 0.0, 0.2245], ["Ga", 0.1667, 0.3333, 0.2245], ["Ga", 0.3333, 0.6667, 0.2245], ["Ga", 0.3333, 0.1667, 0.2245], ["Ga", 0.5, 0.5, 0.2245], ["Ga", 0.6667, 0.8333, 0.2245], ["Ga", 0.5, 0.0, 0.2245], ["Ga", 0.6667, 0.3333, 0.2245], ["Ga", 0.8333, 0.6667, 0.2245], ["Ga", 0.8333, 0.1667, 0.2245], ["N", 0.1667, 0.6667, 0.2383], ["N", 0.3333, 1.0, 0.2383], ["N", 0.1667, 0.1667, 0.2383], ["N", 0.3333, 0.5, 0.2383], ["N", 0.5, 0.8333, 0.2383], ["N", 0.5, 0.3333, 0.2383], ["N", 0.6667, 0.6667, 0.2383], ["N", 0.8333, 1.0, 0.2383], ["N", 0.6667, 0.1667, 0.2383], ["N", 0.8333, 0.5, 0.2383], ["N", 0.0, 0.8333, 0.2383], ["N", 1.0, 0.3333, 0.2383], ["H", 0.3333, 1.0, 0.2603], ["H", 0.1667, 0.1667, 0.2603], ["H", 0.3333, 0.5, 0.2603], ["H", 0.5, 0.8333, 0.2603], ["H", 0.6667, 0.6667, 0.2603], ["H", 0.6667, 0.1667, 0.2603], ["H", 0.8333, 0.5, 0.2603], ["H", 0.0, 0.8333, 0.2603], ["H", 1.0, 0.3333, 0.2603], ["O", 0.0019, 0.497, 0.6477], ["O", 0.2262, 0.2371, 0.7955], ["O", 0.9344, 0.032, 0.8014], ["O", 0.4926, 0.9499, 0.7006], ["O", 0.4063, 0.7514, 0.7521], ["Ga", 0.8546, 0.4603, 0.6731], ["O", 0.6523, 0.9283, 0.7818], ["O", 0.3026, 0.6742, 0.6432], ["O", 0.722, 0.9921, 0.9033], ["O", 0.9256, 0.6198, 0.9093], ["O", 0.1262, 0.6637, 0.746], ["Ga", 0.9275, 0.095, 0.8388], ["O", 0.1485, 0.8238, 0.6461], ["O", 0.4274, 0.1955, 0.815], ["Ga", 0.3699, 0.5335, 0.9409], ["O", 0.8089, 0.3002, 0.694], ["Zr", 0.3225, 0.8424, 0.6721], ["Ga", 0.4005, 0.1383, 0.7764], ["Ga", 0.483, 0.1525, 0.943], ["O", 0.1542, 0.8574, 0.8469], ["Ga", 0.9954, 0.783, 0.6688], ["O", 0.7006, 0.6334, 0.8664], ["O", 0.4583, 0.4543, 0.8501], ["O", 0.4906, 0.1115, 0.9059], ["O", 0.8883, 0.85, 0.688], ["O", 0.7729, 0.1054, 0.8484], ["O", 0.5819, 0.2785, 0.761], ["O", 0.3854, 0.8421, 0.8079], ["Ga", 0.5186, 0.4926, 0.8903], ["Zr", 0.5911, 0.9238, 0.7373], ["O", 0.2742, 0.664, 0.6936], ["O", 0.8419, 0.6748, 0.6427], ["Zr", 0.7166, 0.8292, 0.8793], ["Ga", 0.6777, 0.687, 0.9422], ["O", 0.4966, 0.0097, 0.8564], ["O", 0.9176, 0.957, 0.8651], ["Zr", 0.0027, 0.8016, 0.9316], ["O", 0.1065, 0.2109, 0.8514], ["O", 0.6592, 0.456, 0.808], ["Ga", 0.4653, 0.6165, 0.7589], ["O", 0.7883, 0.1179, 0.6457], ["O", 0.5251, 0.5119, 0.6435], ["O", 0.176, 0.3653, 0.6458], ["Zr", 0.811, 0.4449, 0.9359], ["Zr", 0.4918, 0.3561, 0.6752], ["O", 0.9931, 0.9635, 0.9603], ["O", 0.0811, 0.2063, 0.743], ["O", 0.1606, 0.813, 0.9597], ["O", 0.083, 0.4223, 0.7028], ["Zr", 0.8617, 0.0217, 0.9369], ["Ga", 0.6409, 0.5966, 0.8279], ["Ga", 0.8571, 0.9994, 0.6674], ["Ga", 0.2306, 0.2429, 0.9354], ["Ga", 0.729, 0.2462, 0.769], ["O", 0.6601, 0.1694, 0.8045], ["Zr", 0.7986, 0.7142, 0.7217], ["O", 0.5186, 0.5436, 0.9619], ["O", 0.0568, 0.6908, 0.7952], ["O", 0.7995, 0.5834, 0.7535], ["Ga", 0.9569, 0.5686, 0.7661], ["O", 0.3111, 0.3181, 0.6949], ["O", 0.9052, 0.3868, 0.7611], ["Ga", 0.1678, 0.5122, 0.6658], ["O", 0.6359, 0.3013, 0.9611], ["O", 0.6724, 0.3164, 0.862], ["Ga", 0.2882, 0.3283, 0.7353], ["O", 0.8037, 0.3015, 0.9097], ["O", 0.8535, 0.1534, 0.9624], ["O", 0.3311, 0.1733, 0.9565], ["Ga", 0.6827, 0.6675, 0.6587], ["Ga", 0.7889, 0.519, 0.8769], ["Ga", 0.32, 0.818, 0.9425], ["O", 0.3469, 0.4005, 0.9121], ["O", 0.9641, 0.4863, 0.9619], ["Ga", 0.3673, 0.0648, 0.7187], ["O", 0.9041, 0.5581, 0.8473], ["Zr", 0.6724, 0.1497, 0.884], ["O", 0.4835, 0.9995, 0.6462], ["O", 0.6964, 0.8473, 0.9609], ["O", 0.2166, 0.3663, 0.9606], ["Zr", 0.3024, 0.2651, 0.8358], ["O", 0.6423, 0.5654, 0.6931], ["O", 0.4862, 0.4613, 0.7466], ["O", 0.2307, 0.9259, 0.6971], ["O", 0.581, 0.6371, 0.7914], ["O", 0.6782, 0.351, 0.6502], ["O", 0.4236, 0.0023, 0.7523], ["Zr", 0.6472, 0.1199, 0.6765], ["O", 0.3022, 0.164, 0.7434], ["Zr", 0.5826, 0.9604, 0.8222], ["O", 0.0071, 0.1551, 0.6875], ["Zr", 0.7735, 0.8365, 0.7859], ["O", 0.278, 0.4846, 0.7481], ["Ga", 0.2028, 0.5732, 0.7278], ["O", 0.651, 0.4588, 0.908], ["O", 0.0219, 0.0342, 0.6443], ["Ga", 0.1657, 0.209, 0.665], ["O", 0.3308, 0.2155, 0.6466], ["O", 0.9183, 0.8794, 0.7537], ["O", 0.6994, 0.8346, 0.6469], ["O", 0.9194, 0.627, 0.694], ["O", 0.6509, 0.7627, 0.7386], ["Ga", 0.6168, 0.287, 0.8253], ["Ga", 0.0958, 0.0691, 0.8818], ["O", 0.509, 0.2004, 0.695], ["Zr", 0.0948, 0.0732, 0.7718], ["O", 0.8306, 0.8197, 0.9163], ["Ga", 0.6199, 0.4583, 0.7692], ["O", 0.1287, 0.9395, 0.9033], ["O", 0.8352, 0.7438, 0.8154], ["O", 0.3375, 0.6698, 0.9582], ["O", 0.2971, 0.8156, 0.9046], ["O", 0.7425, 0.1285, 0.7436], ["O", 0.7492, 0.0229, 0.6985], ["O", 0.8128, 0.6459, 0.9599], ["O", 0.065, 0.1454, 0.9154], ["O", 0.4611, 0.9858, 0.9602], ["Ga", 0.9919, 0.7246, 0.83], ["O", 0.6363, 0.8209, 0.8392], ["Zr", 0.9329, 0.2304, 0.7182], ["Zr", 0.2609, 0.8182, 0.7768], ["Zr", 0.3013, 0.9513, 0.8759], ["O", 0.5514, 0.6621, 0.9098], ["O", 0.2836, 0.1373, 0.869], ["O", 0.2114, 0.9753, 0.782]]}, "structure_after_r2scan": {"lattice_angstrom": [[9.567, 5.524, 0.0], [-9.567, 5.524, 0.0], [0.0, 0.0, 46.28]], "sites_fractional": [["Ga", 0.0013, 0.502, 0.6071], ["Ga", 0.1636, 0.8327, 0.606], ["Ga", 0.0047, 0.007, 0.605], ["Ga", 0.1685, 0.3403, 0.6058], ["Ga", 0.3328, 0.6702, 0.6047], ["Ga", 0.3336, 0.1727, 0.6073], ["Ga", 0.5005, 0.5013, 0.6043], ["Ga", 0.6716, 0.8376, 0.6067], ["Ga", 0.4997, 0.0028, 0.6064], ["Ga", 0.6703, 0.3389, 0.6086], ["Ga", 0.8369, 0.6705, 0.6032], ["Ga", 0.8303, 0.164, 0.6075], ["N", 0.1635, 0.6675, 0.5914], ["N", 0.3314, 0.003, 0.5935], ["N", 0.1708, 0.1748, 0.5919], ["N", 0.3353, 0.5042, 0.5917], ["N", 0.504, 0.8375, 0.593], ["N", 0.5036, 0.3343, 0.5927], ["N", 0.6679, 0.6699, 0.5916], ["N", 0.8351, 0.0022, 0.592], ["N", 0.6665, 0.171, 0.5935], ["N", 0.8351, 0.5006, 0.5927], ["N", 0.0027, 0.8391, 0.5915], ["N", 0.9972, 0.333, 0.5933], ["Ga", 0.1655, 0.6665, 0.5499], ["Ga", 0.3329, 0.0007, 0.5508], ["Ga", 0.1677, 0.1681, 0.5501], ["Ga", 0.3333, 0.5003, 0.5498], ["Ga", 0.5011, 0.8342, 0.5505], ["Ga", 0.5009, 0.3328, 0.5505], ["Ga", 0.6667, 0.6676, 0.5498], ["Ga", 0.8334, 0.0004, 0.5502], ["Ga", 0.6669, 0.1678, 0.5509], ["Ga", 0.8334, 0.4989, 0.5503], ["Ga", 0.001, 0.8346, 0.5497], ["Ga", 0.9992, 0.333, 0.5507], ["N", 0.0, 0.5, 0.5363], ["N", 0.1667, 0.8333, 0.5363], ["N", 0.0, 0.0, 0.5363], ["N", 0.1667, 0.3333, 0.5363], ["N", 0.3333, 0.6667, 0.5363], ["N", 0.3333, 0.1667, 0.5363], ["N", 0.5, 0.5, 0.5363], ["N", 0.6667, 0.8333, 0.5363], ["N", 0.5, 0.0, 0.5363], ["N", 0.6667, 0.3333, 0.5363], ["N", 0.8333, 0.6667, 0.5363], ["N", 0.8333, 0.1667, 0.5363], ["Ga", 0.0, 0.5, 0.494], ["Ga", 0.1667, 0.8333, 0.494], ["Ga", 0.0, 0.0, 0.494], ["Ga", 0.1667, 0.3333, 0.494], ["Ga", 0.3333, 0.6667, 0.494], ["Ga", 0.3333, 0.1667, 0.494], ["Ga", 0.5, 0.5, 0.494], ["Ga", 0.6667, 0.8333, 0.494], ["Ga", 0.5, 0.0, 0.494], ["Ga", 0.6667, 0.3333, 0.494], ["Ga", 0.8333, 0.6667, 0.494], ["Ga", 0.8333, 0.1667, 0.494], ["N", 0.1667, 0.6667, 0.4802], ["N", 0.3333, 1.0, 0.4802], ["N", 0.1667, 0.1667, 0.4802], ["N", 0.3333, 0.5, 0.4802], ["N", 0.5, 0.8333, 0.4802], ["N", 0.5, 0.3333, 0.4802], ["N", 0.6667, 0.6667, 0.4802], ["N", 0.8333, 1.0, 0.4802], ["N", 0.6667, 0.1667, 0.4802], ["N", 0.8333, 0.5, 0.4802], ["N", 0.0, 0.8333, 0.4802], ["N", 1.0, 0.3333, 0.4802], ["Ga", 0.1667, 0.6667, 0.4379], ["Ga", 0.3333, 1.0, 0.4379], ["Ga", 0.1667, 0.1667, 0.4379], ["Ga", 0.3333, 0.5, 0.4379], ["Ga", 0.5, 0.8333, 0.4379], ["Ga", 0.5, 0.3333, 0.4379], ["Ga", 0.6667, 0.6667, 0.4379], ["Ga", 0.8333, 1.0, 0.4379], ["Ga", 0.6667, 0.1667, 0.4379], ["Ga", 0.8333, 0.5, 0.4379], ["Ga", 0.0, 0.8333, 0.4379], ["Ga", 1.0, 0.3333, 0.4379], ["N", 0.0, 0.5, 0.4241], ["N", 0.1667, 0.8333, 0.4241], ["N", 0.0, 0.0, 0.4241], ["N", 0.1667, 0.3333, 0.4241], ["N", 0.3333, 0.6667, 0.4241], ["N", 0.3333, 0.1667, 0.4241], ["N", 0.5, 0.5, 0.4241], ["N", 0.6667, 0.8333, 0.4241], ["N", 0.5, 0.0, 0.4241], ["N", 0.6667, 0.3333, 0.4241], ["N", 0.8333, 0.6667, 0.4241], ["N", 0.8333, 0.1667, 0.4241], ["Ga", 0.0, 0.5, 0.3818], ["Ga", 0.1667, 0.8333, 0.3818], ["Ga", 0.0, 0.0, 0.3818], ["Ga", 0.1667, 0.3333, 0.3818], ["Ga", 0.3333, 0.6667, 0.3818], ["Ga", 0.3333, 0.1667, 0.3818], ["Ga", 0.5, 0.5, 0.3818], ["Ga", 0.6667, 0.8333, 0.3818], ["Ga", 0.5, 0.0, 0.3818], ["Ga", 0.6667, 0.3333, 0.3818], ["Ga", 0.8333, 0.6667, 0.3818], ["Ga", 0.8333, 0.1667, 0.3818], ["N", 0.1667, 0.6667, 0.368], ["N", 0.3333, 1.0, 0.368], ["N", 0.1667, 0.1667, 0.368], ["N", 0.3333, 0.5, 0.368], ["N", 0.5, 0.8333, 0.368], ["N", 0.5, 0.3333, 0.368], ["N", 0.6667, 0.6667, 0.368], ["N", 0.8333, 1.0, 0.368], ["N", 0.6667, 0.1667, 0.368], ["N", 0.8333, 0.5, 0.368], ["N", 0.0, 0.8333, 0.368], ["N", 1.0, 0.3333, 0.368], ["H", 0.3333, 1.0, 0.3459], ["H", 0.1667, 0.1667, 0.3459], ["H", 0.3333, 0.5, 0.3459], ["H", 0.5, 0.8333, 0.3459], ["H", 0.6667, 0.6667, 0.3459], ["H", 0.6667, 0.1667, 0.3459], ["H", 0.8333, 0.5, 0.3459], ["H", 0.0, 0.8333, 0.3459], ["H", 1.0, 0.3333, 0.3459], ["Ga", 0.9972, 0.4966, 0.0001], ["Ga", 0.1648, 0.8288, 1.0], ["Ga", 0.997, 0.991, 0.9997], ["Ga", 0.1681, 0.3343, 0.9996], ["Ga", 0.3332, 0.6629, 0.9998], ["Ga", 0.329, 0.1653, 0.9986], ["Ga", 0.5024, 0.5024, 0.0012], ["Ga", 0.6703, 0.8345, 0.0003], ["Ga", 0.4966, 0.9954, 0.0002], ["Ga", 0.6616, 0.3262, 0.001], ["Ga", 0.8296, 0.66, 0.0003], ["Ga", 0.8364, 0.1648, 0.0007], ["N", 0.1674, 0.6636, 0.0136], ["N", 0.3303, 0.9997, 0.0134], ["N", 0.1635, 0.1635, 0.0126], ["N", 0.3341, 0.4998, 0.0143], ["N", 0.4996, 0.8306, 0.0132], ["N", 0.4957, 0.3307, 0.0134], ["N", 0.6685, 0.6673, 0.0148], ["N", 0.8357, 0.9978, 0.0149], ["N", 0.6652, 0.1608, 0.0137], ["N", 0.8277, 0.4937, 0.0144], ["N", 0.9984, 0.8256, 0.014], ["N", 0.0026, 0.3331, 0.014], ["Ga", 0.1668, 0.6662, 0.0558], ["Ga", 0.3327, 0.0003, 0.0557], ["Ga", 0.1662, 0.1663, 0.0554], ["Ga", 0.3333, 0.5002, 0.0562], ["Ga", 0.5002, 0.8329, 0.0558], ["Ga", 0.4991, 0.3329, 0.0559], ["Ga", 0.6675, 0.6672, 0.0563], ["Ga", 0.8339, 0.9997, 0.0563], ["Ga", 0.6667, 0.1657, 0.056], ["Ga", 0.8327, 0.4996, 0.0562], ["Ga", 0.9997, 0.8322, 0.056], ["Ga", 0.0007, 0.3335, 0.0559], ["N", 0.0, 0.5, 0.0699], ["N", 0.1667, 0.8333, 0.0699], ["N", 0.0, 0.0, 0.0699], ["N", 0.1667, 0.3333, 0.0699], ["N", 0.3333, 0.6667, 0.0699], ["N", 0.3333, 0.1667, 0.0699], ["N", 0.5, 0.5, 0.0699], ["N", 0.6667, 0.8333, 0.0699], ["N", 0.5, 0.0, 0.0699], ["N", 0.6667, 0.3333, 0.0699], ["N", 0.8333, 0.6667, 0.0699], ["N", 0.8333, 0.1667, 0.0699], ["Ga", 0.0, 0.5, 0.1122], ["Ga", 0.1667, 0.8333, 0.1122], ["Ga", 0.0, 0.0, 0.1122], ["Ga", 0.1667, 0.3333, 0.1122], ["Ga", 0.3333, 0.6667, 0.1122], ["Ga", 0.3333, 0.1667, 0.1122], ["Ga", 0.5, 0.5, 0.1122], ["Ga", 0.6667, 0.8333, 0.1122], ["Ga", 0.5, 0.0, 0.1122], ["Ga", 0.6667, 0.3333, 0.1122], ["Ga", 0.8333, 0.6667, 0.1122], ["Ga", 0.8333, 0.1667, 0.1122], ["N", 0.1667, 0.6667, 0.1261], ["N", 0.3333, 1.0, 0.1261], ["N", 0.1667, 0.1667, 0.1261], ["N", 0.3333, 0.5, 0.1261], ["N", 0.5, 0.8333, 0.1261], ["N", 0.5, 0.3333, 0.1261], ["N", 0.6667, 0.6667, 0.1261], ["N", 0.8333, 1.0, 0.1261], ["N", 0.6667, 0.1667, 0.1261], ["N", 0.8333, 0.5, 0.1261], ["N", 0.0, 0.8333, 0.1261], ["N", 1.0, 0.3333, 0.1261], ["Ga", 0.1667, 0.6667, 0.1684], ["Ga", 0.3333, 1.0, 0.1684], ["Ga", 0.1667, 0.1667, 0.1684], ["Ga", 0.3333, 0.5, 0.1684], ["Ga", 0.5, 0.8333, 0.1684], ["Ga", 0.5, 0.3333, 0.1684], ["Ga", 0.6667, 0.6667, 0.1684], ["Ga", 0.8333, 1.0, 0.1684], ["Ga", 0.6667, 0.1667, 0.1684], ["Ga", 0.8333, 0.5, 0.1684], ["Ga", 0.0, 0.8333, 0.1684], ["Ga", 1.0, 0.3333, 0.1684], ["N", 0.0, 0.5, 0.1822], ["N", 0.1667, 0.8333, 0.1822], ["N", 0.0, 0.0, 0.1822], ["N", 0.1667, 0.3333, 0.1822], ["N", 0.3333, 0.6667, 0.1822], ["N", 0.3333, 0.1667, 0.1822], ["N", 0.5, 0.5, 0.1822], ["N", 0.6667, 0.8333, 0.1822], ["N", 0.5, 0.0, 0.1822], ["N", 0.6667, 0.3333, 0.1822], ["N", 0.8333, 0.6667, 0.1822], ["N", 0.8333, 0.1667, 0.1822], ["Ga", 0.0, 0.5, 0.2245], ["Ga", 0.1667, 0.8333, 0.2245], ["Ga", 0.0, 0.0, 0.2245], ["Ga", 0.1667, 0.3333, 0.2245], ["Ga", 0.3333, 0.6667, 0.2245], ["Ga", 0.3333, 0.1667, 0.2245], ["Ga", 0.5, 0.5, 0.2245], ["Ga", 0.6667, 0.8333, 0.2245], ["Ga", 0.5, 0.0, 0.2245], ["Ga", 0.6667, 0.3333, 0.2245], ["Ga", 0.8333, 0.6667, 0.2245], ["Ga", 0.8333, 0.1667, 0.2245], ["N", 0.1667, 0.6667, 0.2383], ["N", 0.3333, 1.0, 0.2383], ["N", 0.1667, 0.1667, 0.2383], ["N", 0.3333, 0.5, 0.2383], ["N", 0.5, 0.8333, 0.2383], ["N", 0.5, 0.3333, 0.2383], ["N", 0.6667, 0.6667, 0.2383], ["N", 0.8333, 1.0, 0.2383], ["N", 0.6667, 0.1667, 0.2383], ["N", 0.8333, 0.5, 0.2383], ["N", 0.0, 0.8333, 0.2383], ["N", 1.0, 0.3333, 0.2383], ["H", 0.3333, 1.0, 0.2603], ["H", 0.1667, 0.1667, 0.2603], ["H", 0.3333, 0.5, 0.2603], ["H", 0.5, 0.8333, 0.2603], ["H", 0.6667, 0.6667, 0.2603], ["H", 0.6667, 0.1667, 0.2603], ["H", 0.8333, 0.5, 0.2603], ["H", 0.0, 0.8333, 0.2603], ["H", 1.0, 0.3333, 0.2603], ["O", 0.0036, 0.494, 0.6479], ["O", 0.2261, 0.2268, 0.7959], ["O", 0.9357, 0.0226, 0.8016], ["O", 0.4946, 0.9474, 0.7008], ["O", 0.4081, 0.7434, 0.7516], ["Ga", 0.8562, 0.4555, 0.6733], ["O", 0.6533, 0.9201, 0.7814], ["O", 0.303, 0.671, 0.643], ["O", 0.7235, 0.986, 0.9031], ["O", 0.9251, 0.6137, 0.9094], ["O", 0.129, 0.6575, 0.7457], ["Ga", 0.9301, 0.0879, 0.8387], ["O", 0.1503, 0.8202, 0.6463], ["O", 0.4282, 0.1863, 0.8153], ["Ga", 0.3686, 0.5275, 0.941], ["O", 0.8094, 0.2959, 0.6944], ["Zr", 0.3252, 0.8382, 0.6722], ["Ga", 0.402, 0.1306, 0.7766], ["Ga", 0.4837, 0.1489, 0.9428], ["O", 0.1546, 0.8502, 0.8468], ["Ga", 0.9971, 0.7791, 0.6689], ["O", 0.7032, 0.6276, 0.8663], ["O", 0.4608, 0.4472, 0.8502], ["O", 0.4925, 0.105, 0.906], ["O", 0.8911, 0.8462, 0.6883], ["O", 0.775, 0.0973, 0.8483], ["O", 0.5841, 0.2711, 0.7613], ["O", 0.3868, 0.8354, 0.808], ["Ga", 0.5201, 0.4871, 0.8903], ["Zr", 0.594, 0.9171, 0.7372], ["O", 0.2797, 0.6602, 0.6937], ["O", 0.843, 0.6725, 0.6429], ["Zr", 0.7185, 0.8235, 0.8789], ["Ga", 0.6783, 0.6845, 0.9422], ["O", 0.4991, 0.0017, 0.8564], ["O", 0.9191, 0.9491, 0.8651], ["Zr", 0.0028, 0.7958, 0.9315], ["O", 0.1084, 0.2026, 0.8516], ["O", 0.6606, 0.4477, 0.8081], ["Ga", 0.4684, 0.609, 0.7584], ["O", 0.791, 0.1161, 0.646], ["O", 0.5264, 0.5086, 0.6437], ["O", 0.1776, 0.3624, 0.6459], ["Zr", 0.8114, 0.4386, 0.9357], ["Zr", 0.4937, 0.3531, 0.6755], ["O", 0.9946, 0.9607, 0.9604], ["O", 0.0831, 0.2, 0.7432], ["O", 0.1601, 0.8082, 0.9598], ["O", 0.0853, 0.419, 0.7031], ["Zr", 0.864, 0.0185, 0.9366], ["Ga", 0.6441, 0.5893, 0.8277], ["Ga", 0.8594, 0.9959, 0.6677], ["Ga", 0.231, 0.2379, 0.9352], ["Ga", 0.7311, 0.2388, 0.769], ["O", 0.6614, 0.1611, 0.8045], ["Zr", 0.8022, 0.709, 0.7219], ["O", 0.5187, 0.5427, 0.9621], ["O", 0.0596, 0.6817, 0.7953], ["O", 0.8024, 0.5756, 0.7531], ["Ga", 0.9601, 0.5615, 0.7657], ["O", 0.3127, 0.3137, 0.695], ["O", 0.9076, 0.3792, 0.7614], ["Ga", 0.1699, 0.5091, 0.6661], ["O", 0.6364, 0.2975, 0.9611], ["O", 0.6742, 0.3086, 0.862], ["Ga", 0.2898, 0.3209, 0.7355], ["O", 0.8042, 0.2937, 0.9101], ["O", 0.8565, 0.1492, 0.9624], ["O", 0.3322, 0.1697, 0.9566], ["Ga", 0.6833, 0.6639, 0.659], ["Ga", 0.7894, 0.5119, 0.8767], ["Ga", 0.3201, 0.8142, 0.9423], ["O", 0.349, 0.3957, 0.9123], ["O", 0.9633, 0.4823, 0.9621], ["Ga", 0.3703, 0.0588, 0.7188], ["O", 0.9079, 0.5508, 0.8477], ["Zr", 0.6741, 0.1425, 0.884], ["O", 0.4854, 0.9961, 0.6463], ["O", 0.6984, 0.845, 0.961], ["O", 0.2174, 0.3614, 0.9607], ["Zr", 0.3044, 0.2585, 0.8359], ["O", 0.643, 0.5616, 0.6933], ["O", 0.4885, 0.4531, 0.7464], ["O", 0.2322, 0.9184, 0.6975], ["O", 0.5839, 0.6291, 0.791], ["O", 0.6795, 0.3469, 0.6503], ["O", 0.4259, 0.9956, 0.7525], ["Zr", 0.6492, 0.116, 0.6766], ["O", 0.3039, 0.1567, 0.7435], ["Zr", 0.5845, 0.9527, 0.822], ["O", 0.0096, 0.1518, 0.6878], ["Zr", 0.7747, 0.8287, 0.7862], ["O", 0.2798, 0.4772, 0.7485], ["Ga", 0.2094, 0.5697, 0.7279], ["O", 0.6507, 0.45, 0.9078], ["O", 0.023, 0.0323, 0.6443], ["Ga", 0.1678, 0.2064, 0.6651], ["O", 0.3324, 0.213, 0.6466], ["O", 0.9185, 0.8709, 0.7541], ["O", 0.7016, 0.8315, 0.647], ["O", 0.9209, 0.6223, 0.6941], ["O", 0.6521, 0.7553, 0.7382], ["Ga", 0.6179, 0.2785, 0.8252], ["Ga", 0.0978, 0.0617, 0.8817], ["O", 0.5097, 0.1957, 0.695], ["Zr", 0.0965, 0.0649, 0.7717], ["O", 0.8321, 0.8164, 0.9163], ["Ga", 0.6232, 0.4515, 0.769], ["O", 0.1303, 0.9328, 0.9035], ["O", 0.8374, 0.7345, 0.8151], ["O", 0.3371, 0.6654, 0.9581], ["O", 0.2982, 0.8084, 0.9044], ["O", 0.745, 0.1219, 0.7436], ["O", 0.7504, 0.0173, 0.6984], ["O", 0.8126, 0.6423, 0.9599], ["O", 0.0663, 0.1393, 0.9152], ["O", 0.4595, 0.9818, 0.9604], ["Ga", 0.9936, 0.7156, 0.8298], ["O", 0.6419, 0.8145, 0.8383], ["Zr", 0.9363, 0.2268, 0.7185], ["Zr", 0.2624, 0.8105, 0.7767], ["Zr", 0.3027, 0.9438, 0.8755], ["O", 0.5546, 0.6575, 0.9095], ["O", 0.2863, 0.1304, 0.8691], ["O", 0.2124, 0.9672, 0.7821]]}, "definitions": "The barrier for holes is the channel's valence edge less the insulator's, and that for electrons is the insulator's conduction edge less the channel's. By our own rule, the glass's valence edge passes over one filled level for every 20 anions, which in oxides usually puts it 0.2 to 0.7 eV under the highest, and with nitrogen can put it further. Its conduction edge passes over up to as many empty levels that are spread over fewer than ten atoms.", "run_times": ["r²SCAN and HSE06 on the channel's crystal (4 atoms): 11 s on 16 vCPUs (Intel Xeon).", "melt, quench and vibrations of the glass with PET-MAD, 6 runs (108 atoms): 845 to 2,530 s each on 4 vCPUs (AMD EPYC, Intel Xeon).", "r²SCAN relaxation of the glass in the DFT code, 6 runs (108 atoms): 100 to 278 s each on 16 vCPUs (AMD EPYC, Intel Xeon).", "levels of the glass in the DFT code, once with HSE06 and twice with dielectric-dependent PBE0, 6 runs (108 atoms): 224 to 487 s each on 16 vCPUs (AMD EPYC, Intel Xeon).", "melt and quench of the insulator on the channel with PET-MAD, 10 runs (293 atoms): 743 to 3,236 s each on 16 vCPUs (AMD EPYC, Intel Xeon).", "r²SCAN relaxation of the stack in the DFT code, 10 runs (383 atoms): 371 to 941 s each on 16 vCPUs (AMD EPYC, Intel Xeon)."]}